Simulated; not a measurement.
{"formula": "Rb2Li2SiO4", "space_group": "P-1", "property": "point defect", "of": {"defect": "Mg on Li's site", "site": ["Li", "2i", 0.4287, 0.1857, 0.4387]}, "method": {"name": "HSE06 supercell at one k-point, with the atoms held where r²SCAN left them after a search in PBEsol, and corrected for its size", "program": "VASP 6.6.1, with our DFT code for the band gap and the permittivities, and pydefect 0.10.1 for the correction"}, "notes": ["Charges from +1 to −1 were calculated, in a supercell of 72 atoms whose images lie 10.3 Å apart. There, at one mean-value k-point, away from Γ, VASP relaxed twelve defect structures with PBEsol, and then, with r²SCAN, the best at each charge that the defect held. A relaxation stops, often at its first step in the second functional, once it is predicted to gain under 4 meV more in the first or 8 meV in the second, and that gain is counted. One that runs out of steps may have up to 50 meV left. The size correction (after Kumagai and Oba) uses a static permittivity of 7.0 to 9.9 by axis. Of two sites it is on the one that is lowest at a charge of +1, by 0.00 eV in PBEsol. Its other charges were started only there, and on another site its levels may differ.", "Only the nearest neighbours are listed, so longer bonds may be left out.", "The remaining notes are on the crystal's structure and ground state.", "The gap in r²SCAN is typically 20 to 30% too narrow, by our tests."], "caution": "Some of these results are doubtful; see the notes after them.", "values": {"host_band_gap_eV": 5.73, "stable_charges": [1, 0], "further_charges_may_be_stable": true, "transition_levels": [{"charges": "+1/0", "above_valence_band_eV": null, "below_conduction_band_eV": null}]}, "structure": {"cell": {"a": 5.458, "b": 5.634, "c": 8.672, "alpha": 83.65, "beta": 74.92, "gamma": 85.94}, "sites": [["Rb", "2i", 0.025, 0.1521, 0.2651], ["Rb", "2i", 0.2911, 0.7256, 0.0205], ["Li", "2i", 0.1971, 0.593, 0.4197], ["Li", "2i", 0.4287, 0.1857, 0.4387], ["Si", "2i", 0.3535, 0.3137, 0.72], ["O", "2i", 0.1398, 0.3581, 0.6128], ["O", "2i", 0.2298, 0.2057, 0.9023], ["O", "2i", 0.4196, 0.8663, 0.3807], ["O", "2i", 0.4994, 0.5598, 0.7191]], "relaxed_in": "r²SCAN", "starting_structure": "a calculated one from the Materials Project"}, "ground_state": {"method": "r²SCAN", "program": "our DFT code", "energy_above_hull_meV_per_atom": 0, "magnetic_order": "none"}, "notes_on_the_results": {"notes": ["VASP then ran HSE06 on two of the defect's structures and on the perfect cell, with the atoms held. Those are the states that were stable in r²SCAN or might become so, and the hybrid hasn't tested any other charge. The valence-band top is the perfect cell's highest level, moved by r²SCAN's step from its k-point to the true top, and the gap of 5.7 eV is HSE06's by our DFT code.", "As the Fermi level rises through the gap, the defect's charge goes from +1 to 0. (+1/0) isn't settled: at a charge of 0, the study in r²SCAN, with self-interaction taken out, traps its electron, and the hybrid binds it less than that study does, and by under 0.6 eV if at all, on a structure from that study. It isn't known whether the defect can turn negative.", "Counting from the valence-band top, the study from r²SCAN's energies, in the same gap, has (+1/0) at 4.52 eV. That study's energy at a charge of 0 isn't plain r²SCAN's, whose self-interaction tends to spread a carrier. The trapped electron's energy is taken from its orbital, as calculated in the same structure without that carrier. Not all of that study's levels are settled.", "At a charge of +1, it has 4 O at 1.88 to 2.01 Å, where Li had 4 O at 1.86 to 2.14 Å.", "With self-interaction taken out, the study in r²SCAN traps an electron 1.21 eV from the conduction-band bottom, at a charge of 0. Methods can differ by half an eV or more on such a carrier, even on one structure.", "These further numbers aren't settled. A state at a charge of 0 isn't counted, since a carrier is bound less than in r²SCAN with its self-interaction taken out. If it is counted, then by HSE06's own states, at +1 and 0, (+1/0) lies 0.53 eV below the conduction-band bottom.", "No starting structure put a second electron into the first one's distortion, so a state with two may lie lower than any here, which would deepen its level or add one.", "HSE06 often makes so wide a gap too narrow, by a few tenths of an eV or, in the widest, by over 2 eV, so levels may lie further from one edge or both than is given, and one just inside the true gap may be missed."], "on_the_method": {"known_error": "Twenty donors' levels were 0.13 eV from measured ones on average, but the eight deeper than 0.1 eV were 0.3 off and the worst 1.2."}}, "run_times": {"this_property": ["Our DFT code, r²SCAN single point (18 atoms, 36 k-points): 9 s on 4 vCPUs (Intel Xeon).", "Our DFT code, HSE06 single point with band energies (18 atoms, 24 k-points, bands at 1 k-point): 49 s on 16 vCPUs (AMD EPYC).", "Our DFT code, r²SCAN single point with band energies (18 atoms, 84 k-points, bands at 4 k-points): 8 s on 16 vCPUs (Intel Xeon).", "Our DFT code, r²SCAN DFPT Γ-point phonons, permittivity and Born charges with their ground state (18 atoms, 36 k-points, further k-points of its own for the field's response): 1.7 min on 4 vCPUs (Intel Xeon 6975P-C).", "pydefect, finite-size charge corrections, 20 runs: 2 to 4 s each on 4 vCPUs, summing to 53 s.", "Its runs, timed or not, include those on the perfect crystal, and the semilocal search for the defect's structures."]}}